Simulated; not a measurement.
{"formula": "NiRuRh4", "space_group": "Pmmm", "property": "magnetocrystalline anisotropy and orbital moments", "method": {"name": "r²SCAN with spin–orbit coupling, in the projected form, by second variation, summed by tetrahedra", "program": "dft", "known_error": "On 20 ferromagnetic metals in our tests, given their measured structures and orders, it had the measured easy direction for 16 and the anisotropy constant within a factor of two for 10, but another order can reverse its sign. r²SCAN has no unique form for spins that can tilt. On 60 random magnets with small cells, in the DFT code but with smearing, older PAW data and coarser k-meshes, the spin–orbit part in its multicollinear form, which we trust less, differed from the projected form's by a median of 21%, and had the other sign for 6. In the projected form, second variation came within 10% of self-consistent runs for 56 of the 58 of those that had both."}, "notes": ["The anisotropy is for 0 K, and includes the dipolar energy. We haven't tested the orbital moments against measurements.", "The remaining notes are on the crystal's structure and ground state.", "r²SCAN can give a metal moments that are too large, or that the real one lacks, and can choose the wrong order."], "caution": "The crystal's structure or ground state is in some doubt; see the notes after the results.", "structure": {"cell": {"a": 2.664, "b": 3.769, "c": 7.936}, "sites": [["Ni", "1a", 0, 0, 0], ["Ru", "1h", 0.5, 0.5, 0.5], ["Rh", "2q", 0, 0, 0.3321], ["Rh", "2t", 0.5, 0.5, 0.1617]], "relaxed_in": "r²SCAN", "starting_structure": "a calculated one from the Alexandria database"}, "values": {"anisotropy_constant_MJ_per_m3": 0.61, "anisotropy_energy_meV_per_magnetic_atom": 0.1, "easy_axis": "b", "hard_axis": "a", "direction_is_clear_of_the_k_point_error": true, "orbital_moments_μB": {"spins along b": {"Ni": 0.064, "Rh1": 0.005, "Rh2": 0.04}, "spins along c": {"Ni": 0.058, "Rh1": 0.006, "Rh2": 0.038}}}, "ground_state": {"method": "r²SCAN", "program": "dft", "energy_above_hull_meV_per_atom": 52, "magnetic_order": "antiferromagnetic", "kind_of_order_is_decided_in_this_method": false}, "notes_on_the_results": {"notes": ["In the calculated order, spins are parallel out to 5.33 Å, and opposed in all of the Rh2–Rh2 pairs at 5.37 Å and in none at 5.91 Å. An element's sites are numbered as they come in the structure. The real crystal's pattern can be another.", "Spin–orbit coupling is added to the collinear state by second variation. In r²SCAN the spin moments within atomic spheres are Ni ±0.93, Rh1 ±0.15, Rh2 ±0.50 μB. The magnetic atoms are taken to be those of Ni and Rh2.", "The easiest direction is b. Spins along c cost 0.100 meV per magnetic atom more, and along a, the hardest, 0.133. The barrier between the first two is K = 0.61 MJ/m³, to within about 0.05 from the k-points and how they are summed.", "In meV per magnetic atom, the energy along c less that along b is made of +0.085 from spin–orbit coupling in second variation with smearing, +0.006 from removing the smearing and +0.010 from the dipolar fields between the atoms (without a sample's shape). Half the change in each element's spin–orbit energy is Ni −0.023, Ru −0.009, Rh +0.117. That splits what two elements cause together equally between them, and would add up to the first part if second order were exact.", "Orbital moments are means over a site's atoms, projected on orthogonalised (Löwdin) atomic orbitals, in second variation, and positive where parallel to the atom's spin.", "The dipolar part is summed over the spin density of the run without spin–orbit coupling. It leaves out each atom's field on itself, taking an atom to be all the points that lie nearest to it.", "In its projected form, r²SCAN sees the spin density only along the direction that is being tested, so a tilt of the spins away from that direction has no exchange field.", "The finest k-mesh has 7,560 points. The directions' energies are summed on it by tetrahedra, which have no smearing but converge more slowly with the k-mesh. The density, the spin and orbital moments and the elements' shares have a Gaussian smearing of 0.1 eV. The PAW data and the cutoff, of 528 eV, are the defaults of the DFT code.", "The remaining notes are on the crystal's structure and ground state.", "The magnetic order is undecided, since the lowest states are too close to rank with confidence."]}, "run_times": {"this_property": ["r²SCAN single point (12 atoms, 280 k-points, spin-polarised): 26 s on 8 vCPUs (Intel Xeon).", "NumPy and SciPy, dipolar sum over the spin density: 4 s on 8 vCPUs (Intel Xeon).", "r²SCAN single point with force-theorem magnetic anisotropy, continued from the converged state, 2 runs (12 atoms, 280 k-points, spin-polarised): 4.2 min (2,240-point k-mesh for the non-self-consistent bands) and 10 min (7,560-point k-mesh for the non-self-consistent bands) on 8 vCPUs (Intel Xeon).", "Together these used 2.0 vCPU-hours."]}}